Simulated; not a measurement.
{"material": "amorphous Sc₀.₆Ge₀.₄O₁.₇ on 4H-SiC", "family": "amorphous insulators on GaN and silicon carbide", "design": {"channel": "4H-SiC", "host": "Sc", "guest": "Ge", "share": 0.4, "nitrogen": 0}, "what": "one periodic stack of amorphous Sc₀.₆Ge₀.₄O₁.₇ and 4H-SiC(0001), with two interfaces", "formula": "Sc24C120Ge16H24O80Si120", "method": "Quenched from the melt with the learned potential PET-MAD, and partly relaxed in r²SCAN with the channel's inner planes held. The barriers use this stack's line-up, HSE06 edges for the channel, and dielectric-dependent PBE0 edges for the vibrating glass. The channel is two mirrored halves, whose backs are capped with hydrogen and face each other across a gap.", "check_against_measurements": {"summary": "Barriers for holes were compared with 18 photoemission values from three groups, mostly of simple oxides on GaN. A change of insulator within one group's values was 0.63 eV off, against 1.03 eV for predicting no change, but among the metal oxides alone it was hardly better than predicting no change. Barriers for electrons failed the same check (1.6 eV off, no better than no change), and oxynitrides, the interface's own dipole and the other properties are unchecked.", "properties": {"barrier for holes": {"bar": "missed, with an error in a change of 0.63 eV, where 0.5 was allowed and predicting no change gives 1.03", "least_change_taken_as_resolved": "0.65 eV"}}, "failed": {"barrier for electrons": "an error in a change of 1.63 eV, against a bar of 0.50 and 1.60 for predicting no change"}}, "known_limit": "Against 12 measured cases on GaN and SiC, ten of this method's conduction edges were within about 0.8 eV, as often high as low. MgO's was about 3 eV too low, and that of an oxide of Al and Ti 1.5 eV too high. So a change in the barrier for electrons between insulators was no better than predicting none.", "caveats": ["By our own rule, a cell is partly crystallised if its cations' strongest Bragg peak is over half a perfect crystal's. Glassy ones have 0.15 to 0.4 of it, and some lie between.", "The hybrid's gaps of these glasses can miss those of real films by about 2 eV either way. Silica's is 9.9 eV against a measured 8.9 (Afanas'ev and Stesmans, 2000), and MgO's barriers on GaN are 2.3 eV for holes and 0.1 for electrons, against a measured 1.2 and 2.8 (Supardan and colleagues, 2019)."], "quench_ps": 13.8, "partly_crystallised": false, "strongest_bragg_peak_of_the_cations": 0.222, "barriers_ev": {"electrons": 0.16, "holes": 2.751}, "r2scan_gap_at_one_k_point_ev": 2.261, "largest_force_left_ev_angstrom": 0.11, "structure_from_learned_potential": {"lattice_angstrom": [[9.228, 5.328, 0.0], [-9.228, 5.328, 0.0], [0.0, 0.0, 45.897]], "sites_fractional": [["Si", 0.9989, 0.5028, 0.597], ["Si", 0.1628, 0.836, 0.5982], ["Si", 0.9998, 0.0045, 0.5962], ["Si", 0.1661, 0.3333, 0.5948], ["Si", 0.3321, 0.6672, 0.5954], ["Si", 0.3313, 0.1667, 0.5959], ["Si", 0.5002, 0.502, 0.5985], ["Si", 0.6641, 0.8367, 0.5967], ["Si", 0.4971, 0.9969, 0.5968], ["Si", 0.6691, 0.3365, 0.5982], ["Si", 0.8309, 0.6731, 0.5979], ["Si", 0.8332, 0.1718, 0.5983], ["C", 0.1654, 0.6695, 0.584], ["C", 0.332, 0.0001, 0.5836], ["C", 0.1666, 0.1677, 0.5819], ["C", 0.3338, 0.5009, 0.5831], ["C", 0.498, 0.8334, 0.5823], ["C", 0.5008, 0.3352, 0.5848], ["C", 0.6635, 0.6685, 0.5837], ["C", 0.8321, 0.0038, 0.5842], ["C", 0.6647, 0.1671, 0.5842], ["C", 0.8326, 0.5045, 0.5838], ["C", 0.9985, 0.8364, 0.5834], ["C", 0.9993, 0.3356, 0.5832], ["Si", 0.1661, 0.6672, 0.5425], ["Si", 0.333, 0.9998, 0.5423], ["Si", 0.1665, 0.1664, 0.5415], ["Si", 0.3339, 0.5003, 0.542], ["Si", 0.4998, 0.8333, 0.5417], ["Si", 0.5006, 0.334, 0.5428], ["Si", 0.666, 0.6667, 0.5425], ["Si", 0.833, 0.0008, 0.5425], ["Si", 0.6664, 0.1668, 0.5427], ["Si", 0.8331, 0.5009, 0.5426], ["Si", 0.9997, 0.8336, 0.5424], ["Si", 0.9994, 0.3335, 0.5422], ["C", 0.1667, 0.5, 0.5286], ["C", 0.3333, 0.8333, 0.5286], ["C", 0.1667, 1.0, 0.5286], ["C", 0.3333, 0.3333, 0.5286], ["C", 0.5, 0.6667, 0.5286], ["C", 0.5, 0.1667, 0.5286], ["C", 0.6667, 0.5, 0.5286], ["C", 0.8333, 0.8333, 0.5286], ["C", 0.6667, 1.0, 0.5286], ["C", 0.8333, 0.3333, 0.5286], ["C", 0.0, 0.6667, 0.5286], ["C", 0.0, 0.1667, 0.5286], ["Si", 0.1667, 0.5, 0.4874], ["Si", 0.3333, 0.8333, 0.4874], ["Si", 0.1667, 1.0, 0.4874], ["Si", 0.3333, 0.3333, 0.4874], ["Si", 0.5, 0.6667, 0.4874], ["Si", 0.5, 0.1667, 0.4874], ["Si", 0.6667, 0.5, 0.4874], ["Si", 0.8333, 0.8333, 0.4874], ["Si", 0.6667, 1.0, 0.4874], ["Si", 0.8333, 0.3333, 0.4874], ["Si", 0.0, 0.6667, 0.4874], ["Si", 0.0, 0.1667, 0.4874], ["C", 0.1667, 0.6667, 0.4736], ["C", 0.3333, 0.0, 0.4736], ["C", 0.1667, 0.1667, 0.4736], ["C", 0.3333, 0.5, 0.4736], ["C", 0.5, 0.8333, 0.4736], ["C", 0.5, 0.3333, 0.4736], ["C", 0.6667, 0.6667, 0.4736], ["C", 0.8333, 0.0, 0.4736], ["C", 0.6667, 0.1667, 0.4736], ["C", 0.8333, 0.5, 0.4736], ["C", 0.0, 0.8333, 0.4736], ["C", 0.0, 0.3333, 0.4736], ["Si", 0.1667, 0.6667, 0.4325], ["Si", 0.3333, 0.0, 0.4325], ["Si", 0.1667, 0.1667, 0.4325], ["Si", 0.3333, 0.5, 0.4325], ["Si", 0.5, 0.8333, 0.4325], ["Si", 0.5, 0.3333, 0.4325], ["Si", 0.6667, 0.6667, 0.4325], ["Si", 0.8333, 0.0, 0.4325], ["Si", 0.6667, 0.1667, 0.4325], ["Si", 0.8333, 0.5, 0.4325], ["Si", 0.0, 0.8333, 0.4325], ["Si", 0.0, 0.3333, 0.4325], ["C", 1.0, 0.5, 0.4189], ["C", 0.1667, 0.8333, 0.4189], ["C", 0.0, 0.0, 0.4189], ["C", 0.1667, 0.3333, 0.4189], ["C", 0.3333, 0.6667, 0.4189], ["C", 0.3333, 0.1667, 0.4189], ["C", 0.5, 0.5, 0.4189], ["C", 0.6667, 0.8333, 0.4189], ["C", 0.5, 1.0, 0.4189], ["C", 0.6667, 0.3333, 0.4189], ["C", 0.8333, 0.6667, 0.4189], ["C", 0.8333, 0.1667, 0.4189], ["Si", 1.0, 0.5, 0.3776], ["Si", 0.1667, 0.8333, 0.3776], ["Si", 0.0, 0.0, 0.3776], ["Si", 0.1667, 0.3333, 0.3776], ["Si", 0.3333, 0.6667, 0.3776], ["Si", 0.3333, 0.1667, 0.3776], ["Si", 0.5, 0.5, 0.3776], ["Si", 0.6667, 0.8333, 0.3776], ["Si", 0.5, 1.0, 0.3776], ["Si", 0.6667, 0.3333, 0.3776], ["Si", 0.8333, 0.6667, 0.3776], ["Si", 0.8333, 0.1667, 0.3776], ["C", 0.1667, 0.6667, 0.3639], ["C", 0.3333, 0.0, 0.3639], ["C", 0.1667, 0.1667, 0.3639], ["C", 0.3333, 0.5, 0.3639], ["C", 0.5, 0.8333, 0.3639], ["C", 0.5, 0.3333, 0.3639], ["C", 0.6667, 0.6667, 0.3639], ["C", 0.8333, 0.0, 0.3639], ["C", 0.6667, 0.1667, 0.3639], ["C", 0.8333, 0.5, 0.3639], ["C", 0.0, 0.8333, 0.3639], ["C", 0.0, 0.3333, 0.3639], ["H", 0.1667, 0.6667, 0.3406], ["H", 0.3333, 0.0, 0.3406], ["H", 0.1667, 0.1667, 0.3406], ["H", 0.3333, 0.5, 0.3406], ["H", 0.5, 0.8333, 0.3406], ["H", 0.5, 0.3333, 0.3406], ["H", 0.6667, 0.6667, 0.3406], ["H", 0.8333, 0.0, 0.3406], ["H", 0.6667, 0.1667, 0.3406], ["H", 0.8333, 0.5, 0.3406], ["H", 0.0, 0.8333, 0.3406], ["H", 0.0, 0.3333, 0.3406], ["Si", 0.0001, 0.4956, 0.9973], ["Si", 0.1635, 0.8359, 0.9995], ["Si", 0.9943, 0.9969, 0.0006], ["Si", 0.1688, 0.3322, 0.0011], ["Si", 0.3293, 0.6659, 0.0002], ["Si", 0.3351, 0.1689, 0.9999], ["Si", 0.4973, 0.5094, 0.9988], ["Si", 0.6657, 0.8357, 0.9997], ["Si", 0.497, 0.0038, 0.9999], ["Si", 0.6648, 0.3374, 0.9993], ["Si", 0.8313, 0.6672, 0.9988], ["Si", 0.8311, 0.1655, 0.9994], ["C", 0.1633, 0.6673, 0.0125], ["C", 0.3322, 0.0017, 0.0138], ["C", 0.1661, 0.163, 0.0136], ["C", 0.3315, 0.5025, 0.0145], ["C", 0.4981, 0.8358, 0.0128], ["C", 0.4984, 0.3389, 0.0126], ["C", 0.6661, 0.6698, 0.0135], ["C", 0.8302, 0.0004, 0.014], ["C", 0.665, 0.1688, 0.013], ["C", 0.834, 0.5004, 0.012], ["C", 0.9975, 0.8324, 0.0139], ["C", 0.9985, 0.3307, 0.0135], ["Si", 0.1655, 0.6663, 0.0542], ["Si", 0.3331, 0.0002, 0.0549], ["Si", 0.1667, 0.1657, 0.0548], ["Si", 0.3333, 0.5007, 0.055], ["Si", 0.4998, 0.8339, 0.0545], ["Si", 0.4997, 0.3348, 0.0543], ["Si", 0.6666, 0.6672, 0.0545], ["Si", 0.8328, 0.0, 0.0549], ["Si", 0.6666, 0.1672, 0.0545], ["Si", 0.8338, 0.5001, 0.0539], ["Si", 0.9995, 0.8328, 0.0547], ["Si", 0.9994, 0.333, 0.0545], ["C", 0.1667, 0.5, 0.0685], ["C", 0.3333, 0.8333, 0.0685], ["C", 0.1667, 1.0, 0.0685], ["C", 0.3333, 0.3333, 0.0685], ["C", 0.5, 0.6667, 0.0685], ["C", 0.5, 0.1667, 0.0685], ["C", 0.6667, 0.5, 0.0685], ["C", 0.8333, 0.8333, 0.0685], ["C", 0.6667, 1.0, 0.0685], ["C", 0.8333, 0.3333, 0.0685], ["C", 0.0, 0.6667, 0.0685], ["C", 0.0, 0.1667, 0.0685], ["Si", 0.1667, 0.5, 0.1097], ["Si", 0.3333, 0.8333, 0.1097], ["Si", 0.1667, 1.0, 0.1097], ["Si", 0.3333, 0.3333, 0.1097], ["Si", 0.5, 0.6667, 0.1097], ["Si", 0.5, 0.1667, 0.1097], ["Si", 0.6667, 0.5, 0.1097], ["Si", 0.8333, 0.8333, 0.1097], ["Si", 0.6667, 1.0, 0.1097], ["Si", 0.8333, 0.3333, 0.1097], ["Si", 0.0, 0.6667, 0.1097], ["Si", 0.0, 0.1667, 0.1097], ["C", 0.1667, 0.6667, 0.1235], ["C", 0.3333, 0.0, 0.1235], ["C", 0.1667, 0.1667, 0.1235], ["C", 0.3333, 0.5, 0.1235], ["C", 0.5, 0.8333, 0.1235], ["C", 0.5, 0.3333, 0.1235], ["C", 0.6667, 0.6667, 0.1235], ["C", 0.8333, 0.0, 0.1235], ["C", 0.6667, 0.1667, 0.1235], ["C", 0.8333, 0.5, 0.1235], ["C", 0.0, 0.8333, 0.1235], ["C", 0.0, 0.3333, 0.1235], ["Si", 0.1667, 0.6667, 0.1646], ["Si", 0.3333, 0.0, 0.1646], ["Si", 0.1667, 0.1667, 0.1646], ["Si", 0.3333, 0.5, 0.1646], ["Si", 0.5, 0.8333, 0.1646], ["Si", 0.5, 0.3333, 0.1646], ["Si", 0.6667, 0.6667, 0.1646], ["Si", 0.8333, 0.0, 0.1646], ["Si", 0.6667, 0.1667, 0.1646], ["Si", 0.8333, 0.5, 0.1646], ["Si", 0.0, 0.8333, 0.1646], ["Si", 0.0, 0.3333, 0.1646], ["C", 1.0, 0.5, 0.1782], ["C", 0.1667, 0.8333, 0.1782], ["C", 0.0, 0.0, 0.1782], ["C", 0.1667, 0.3333, 0.1782], ["C", 0.3333, 0.6667, 0.1782], ["C", 0.3333, 0.1667, 0.1782], ["C", 0.5, 0.5, 0.1782], ["C", 0.6667, 0.8333, 0.1782], ["C", 0.5, 1.0, 0.1782], ["C", 0.6667, 0.3333, 0.1782], ["C", 0.8333, 0.6667, 0.1782], ["C", 0.8333, 0.1667, 0.1782], ["Si", 1.0, 0.5, 0.2194], ["Si", 0.1667, 0.8333, 0.2194], ["Si", 0.0, 0.0, 0.2194], ["Si", 0.1667, 0.3333, 0.2194], ["Si", 0.3333, 0.6667, 0.2194], ["Si", 0.3333, 0.1667, 0.2194], ["Si", 0.5, 0.5, 0.2194], ["Si", 0.6667, 0.8333, 0.2194], ["Si", 0.5, 1.0, 0.2194], ["Si", 0.6667, 0.3333, 0.2194], ["Si", 0.8333, 0.6667, 0.2194], ["Si", 0.8333, 0.1667, 0.2194], ["C", 0.1667, 0.6667, 0.2332], ["C", 0.3333, 0.0, 0.2332], ["C", 0.1667, 0.1667, 0.2332], ["C", 0.3333, 0.5, 0.2332], ["C", 0.5, 0.8333, 0.2332], ["C", 0.5, 0.3333, 0.2332], ["C", 0.6667, 0.6667, 0.2332], ["C", 0.8333, 0.0, 0.2332], ["C", 0.6667, 0.1667, 0.2332], ["C", 0.8333, 0.5, 0.2332], ["C", 0.0, 0.8333, 0.2332], ["C", 0.0, 0.3333, 0.2332], ["H", 0.1667, 0.6667, 0.2565], ["H", 0.3333, 0.0, 0.2565], ["H", 0.1667, 0.1667, 0.2565], ["H", 0.3333, 0.5, 0.2565], ["H", 0.5, 0.8333, 0.2565], ["H", 0.5, 0.3333, 0.2565], ["H", 0.6667, 0.6667, 0.2565], ["H", 0.8333, 0.0, 0.2565], ["H", 0.6667, 0.1667, 0.2565], ["H", 0.8333, 0.5, 0.2565], ["H", 0.0, 0.8333, 0.2565], ["H", 0.0, 0.3333, 0.2565], ["O", 0.8377, 0.1938, 0.6339], ["O", 0.1398, 0.789, 0.693], ["O", 0.8166, 0.8221, 0.6882], ["Sc", 0.1332, 0.1383, 0.7146], ["O", 0.9613, 0.1136, 0.8575], ["O", 0.1128, 0.1805, 0.9156], ["Sc", 0.0278, 0.8421, 0.7686], ["Ge", 0.513, 0.1955, 0.9428], ["O", 0.4086, 0.8595, 0.6804], ["Sc", 0.3294, 0.996, 0.6633], ["Sc", 0.3291, 0.4915, 0.6603], ["O", 0.9803, 0.9846, 0.965], ["Ge", 0.8138, 0.7424, 0.8234], ["Ge", 0.8428, 0.3486, 0.6511], ["O", 0.179, 0.3242, 0.9664], ["O", 0.5495, 0.4891, 0.7097], ["O", 0.9851, 0.9634, 0.7384], ["Ge", 0.4548, 0.6408, 0.9379], ["Sc", 0.663, 0.6158, 0.67], ["Sc", 0.3824, 0.1816, 0.7751], ["O", 0.208, 0.55, 0.6896], ["O", 0.6239, 0.1681, 0.9163], ["O", 0.1265, 0.6823, 0.9055], ["Ge", 0.008, 0.5062, 0.8937], ["O", 0.1404, 0.0235, 0.6778], ["Sc", 0.4887, 0.5471, 0.7467], ["O", 0.3301, 0.6695, 0.9642], ["O", 0.8673, 0.362, 0.6878], ["O", 0.6538, 0.8462, 0.6324], ["O", 0.0725, 0.519, 0.8565], ["O", 0.4729, 0.8144, 0.9221], ["Sc", 0.1413, 0.025, 0.9386], ["O", 0.8351, 0.5961, 0.6823], ["Ge", 0.1209, 0.4257, 0.7202], ["O", 0.8528, 0.3461, 0.7847], ["O", 0.8263, 0.6936, 0.6329], ["O", 0.2317, 0.3569, 0.8608], ["O", 0.5027, 0.6793, 0.6755], ["O", 0.8594, 0.5343, 0.8864], ["O", 0.7668, 0.3001, 0.8456], ["O", 0.3219, 0.5128, 0.9137], ["O", 0.48, 0.9676, 0.6325], ["O", 0.6064, 0.6553, 0.913], ["O", 0.0088, 0.4758, 0.9624], ["O", 0.569, 0.2458, 0.801], ["Sc", 0.5094, 0.2732, 0.716], ["Sc", 0.5376, 0.8995, 0.7553], ["Ge", 0.2122, 0.4924, 0.8431], ["O", 0.3321, 0.7813, 0.7371], ["O", 0.7035, 0.3564, 0.7396], ["O", 0.984, 0.8713, 0.913], ["Sc", 0.2237, 0.6168, 0.7705], ["O", 0.6877, 0.3431, 0.634], ["Ge", 0.168, 0.163, 0.6508], ["O", 0.9189, 0.8694, 0.7984], ["O", 0.4944, 0.018, 0.963], ["O", 0.1713, 0.8539, 0.9639], ["O", 0.6506, 0.7887, 0.7408], ["O", 0.2196, 0.1051, 0.8665], ["O", 0.4712, 0.1628, 0.6823], ["O", 0.6281, 0.667, 0.8165], ["Ge", 0.4942, 0.8113, 0.6518], ["Sc", 0.2843, 0.8014, 0.9351], ["O", 0.1773, 0.3253, 0.6305], ["O", 0.6502, 0.334, 0.9635], ["Sc", 0.8691, 0.5134, 0.7173], ["O", 0.6698, 0.9483, 0.8451], ["O", 0.5021, 0.1102, 0.7503], ["O", 0.3455, 0.1634, 0.9629], ["O", 0.4622, 0.2732, 0.909], ["Ge", 0.6791, 0.2328, 0.7695], ["O", 0.4993, 0.5033, 0.6345], ["Sc", 0.6113, 0.1065, 0.829], ["O", 0.8261, 0.674, 0.9638], ["Sc", 0.7976, 0.7954, 0.9364], ["O", 0.0595, 0.5365, 0.7364], ["O", 0.2381, 0.2938, 0.6799], ["O", 0.224, 0.9999, 0.7926], ["Sc", 0.6663, 0.332, 0.8805], ["O", 0.4412, 0.7237, 0.7812], ["O", 0.1556, 0.8425, 0.6335], ["Ge", 0.2271, 0.8659, 0.8156], ["O", 0.9676, 0.3377, 0.9032], ["O", 0.8394, 0.8098, 0.8599], ["O", 0.3116, 0.2014, 0.7366], ["O", 0.7759, 0.9631, 0.9059], ["O", 0.4046, 0.8996, 0.8205], ["Sc", 0.9216, 0.4557, 0.8197], ["O", 0.6657, 0.8443, 0.9634], ["Sc", 0.6533, 0.0041, 0.9343], ["Sc", 0.5922, 0.4474, 0.8162], ["O", 0.1235, 0.7239, 0.7893], ["O", 0.4719, 0.4111, 0.7794], ["O", 0.8175, 0.578, 0.8189], ["O", 0.6594, 0.0582, 0.7843], ["O", 0.8271, 0.1562, 0.9632], ["Sc", 0.5116, 0.7732, 0.8224], ["O", 0.2924, 0.9812, 0.9128], ["O", 0.4951, 0.1281, 0.8617], ["O", 0.0236, 0.2433, 0.7195], ["O", 0.5573, 0.4234, 0.8588], ["O", 0.3406, 0.6646, 0.6317], ["Sc", 0.0202, 0.3076, 0.9435], ["O", 0.1202, 0.8199, 0.8461], ["O", 0.1542, 0.4843, 0.8074], ["O", 0.2774, 0.4883, 0.7432], ["O", 0.315, 0.1556, 0.632], ["O", 0.9929, 0.4962, 0.6327], ["O", 0.0106, 0.0238, 0.6319], ["Ge", 0.8037, 0.9581, 0.8692], ["Sc", 0.0054, 0.7629, 0.8823], ["Ge", 0.2589, 0.7315, 0.7022], ["O", 0.8618, 0.687, 0.7425], ["Ge", 0.3646, 0.1138, 0.8858], ["O", 0.4933, 0.5347, 0.9639], ["Sc", 0.9858, 0.7949, 0.6652], ["Ge", 0.1194, 0.1878, 0.8783], ["O", 0.3912, 0.6234, 0.8514], ["Sc", 0.4577, 0.5116, 0.8851], ["Ge", 0.8164, 0.8135, 0.7262]]}, "structure_after_r2scan": {"lattice_angstrom": [[9.228, 5.328, 0.0], [-9.228, 5.328, 0.0], [0.0, 0.0, 45.897]], "sites_fractional": [["Si", 0.9997, 0.5004, 0.5972], ["Si", 0.1642, 0.8329, 0.5985], ["Si", 0.0007, 0.0025, 0.5966], ["Si", 0.1669, 0.3311, 0.5953], ["Si", 0.3323, 0.6639, 0.5955], ["Si", 0.3334, 0.1657, 0.5954], ["Si", 0.5017, 0.5, 0.5985], ["Si", 0.6649, 0.8342, 0.597], ["Si", 0.4995, 0.995, 0.5965], ["Si", 0.6703, 0.3344, 0.5981], ["Si", 0.8325, 0.671, 0.598], ["Si", 0.8339, 0.1694, 0.5981], ["C", 0.1662, 0.6671, 0.5841], ["C", 0.3334, 0.9983, 0.5839], ["C", 0.1674, 0.1659, 0.5821], ["C", 0.3344, 0.4985, 0.5833], ["C", 0.4987, 0.8309, 0.5824], ["C", 0.5023, 0.3338, 0.5846], ["C", 0.6652, 0.6671, 0.584], ["C", 0.8329, 0.0014, 0.5844], ["C", 0.6657, 0.1653, 0.584], ["C", 0.8337, 0.5028, 0.5839], ["C", 0.0001, 0.8349, 0.5838], ["C", 0.0006, 0.3338, 0.5834], ["Si", 0.1661, 0.6667, 0.5425], ["Si", 0.3332, 0.9993, 0.5424], ["Si", 0.1665, 0.1662, 0.5416], ["Si", 0.3339, 0.4998, 0.5421], ["Si", 0.4999, 0.8328, 0.5418], ["Si", 0.501, 0.3338, 0.5427], ["Si", 0.6662, 0.6665, 0.5426], ["Si", 0.8331, 0.0003, 0.5426], ["Si", 0.6664, 0.1664, 0.5426], ["Si", 0.8333, 0.5007, 0.5427], ["Si", 1.0, 0.8334, 0.5425], ["Si", 0.9998, 0.3332, 0.5423], ["C", 0.1667, 0.5, 0.5286], ["C", 0.3333, 0.8333, 0.5286], ["C", 0.1667, 1.0, 0.5286], ["C", 0.3333, 0.3333, 0.5286], ["C", 0.5, 0.6667, 0.5286], ["C", 0.5, 0.1667, 0.5286], ["C", 0.6667, 0.5, 0.5286], ["C", 0.8333, 0.8333, 0.5286], ["C", 0.6667, 1.0, 0.5286], ["C", 0.8333, 0.3333, 0.5286], ["C", 0.0, 0.6667, 0.5286], ["C", 0.0, 0.1667, 0.5286], ["Si", 0.1667, 0.5, 0.4874], ["Si", 0.3333, 0.8333, 0.4874], ["Si", 0.1667, 1.0, 0.4874], ["Si", 0.3333, 0.3333, 0.4874], ["Si", 0.5, 0.6667, 0.4874], ["Si", 0.5, 0.1667, 0.4874], ["Si", 0.6667, 0.5, 0.4874], ["Si", 0.8333, 0.8333, 0.4874], ["Si", 0.6667, 1.0, 0.4874], ["Si", 0.8333, 0.3333, 0.4874], ["Si", 0.0, 0.6667, 0.4874], ["Si", 0.0, 0.1667, 0.4874], ["C", 0.1667, 0.6667, 0.4736], ["C", 0.3333, 0.0, 0.4736], ["C", 0.1667, 0.1667, 0.4736], ["C", 0.3333, 0.5, 0.4736], ["C", 0.5, 0.8333, 0.4736], ["C", 0.5, 0.3333, 0.4736], ["C", 0.6667, 0.6667, 0.4736], ["C", 0.8333, 0.0, 0.4736], ["C", 0.6667, 0.1667, 0.4736], ["C", 0.8333, 0.5, 0.4736], ["C", 0.0, 0.8333, 0.4736], ["C", 0.0, 0.3333, 0.4736], ["Si", 0.1667, 0.6667, 0.4325], ["Si", 0.3333, 0.0, 0.4325], ["Si", 0.1667, 0.1667, 0.4325], ["Si", 0.3333, 0.5, 0.4325], ["Si", 0.5, 0.8333, 0.4325], ["Si", 0.5, 0.3333, 0.4325], ["Si", 0.6667, 0.6667, 0.4325], ["Si", 0.8333, 0.0, 0.4325], ["Si", 0.6667, 0.1667, 0.4325], ["Si", 0.8333, 0.5, 0.4325], ["Si", 0.0, 0.8333, 0.4325], ["Si", 0.0, 0.3333, 0.4325], ["C", 1.0, 0.5, 0.4189], ["C", 0.1667, 0.8333, 0.4189], ["C", 0.0, 0.0, 0.4189], ["C", 0.1667, 0.3333, 0.4189], ["C", 0.3333, 0.6667, 0.4189], ["C", 0.3333, 0.1667, 0.4189], ["C", 0.5, 0.5, 0.4189], ["C", 0.6667, 0.8333, 0.4189], ["C", 0.5, 1.0, 0.4189], ["C", 0.6667, 0.3333, 0.4189], ["C", 0.8333, 0.6667, 0.4189], ["C", 0.8333, 0.1667, 0.4189], ["Si", 1.0, 0.5, 0.3776], ["Si", 0.1667, 0.8333, 0.3776], ["Si", 0.0, 0.0, 0.3776], ["Si", 0.1667, 0.3333, 0.3776], ["Si", 0.3333, 0.6667, 0.3776], ["Si", 0.3333, 0.1667, 0.3776], ["Si", 0.5, 0.5, 0.3776], ["Si", 0.6667, 0.8333, 0.3776], ["Si", 0.5, 1.0, 0.3776], ["Si", 0.6667, 0.3333, 0.3776], ["Si", 0.8333, 0.6667, 0.3776], ["Si", 0.8333, 0.1667, 0.3776], ["C", 0.1667, 0.6667, 0.3639], ["C", 0.3333, 0.0, 0.3639], ["C", 0.1667, 0.1667, 0.3639], ["C", 0.3333, 0.5, 0.3639], ["C", 0.5, 0.8333, 0.3639], ["C", 0.5, 0.3333, 0.3639], ["C", 0.6667, 0.6667, 0.3639], ["C", 0.8333, 0.0, 0.3639], ["C", 0.6667, 0.1667, 0.3639], ["C", 0.8333, 0.5, 0.3639], ["C", 0.0, 0.8333, 0.3639], ["C", 0.0, 0.3333, 0.3639], ["H", 0.1667, 0.6667, 0.3406], ["H", 0.3333, 0.0, 0.3406], ["H", 0.1667, 0.1667, 0.3406], ["H", 0.3333, 0.5, 0.3406], ["H", 0.5, 0.8333, 0.3406], ["H", 0.5, 0.3333, 0.3406], ["H", 0.6667, 0.6667, 0.3406], ["H", 0.8333, 0.0, 0.3406], ["H", 0.6667, 0.1667, 0.3406], ["H", 0.8333, 0.5, 0.3406], ["H", 0.0, 0.8333, 0.3406], ["H", 0.0, 0.3333, 0.3406], ["Si", 0.0009, 0.4953, 0.9979], ["Si", 0.1651, 0.8347, 0.9999], ["Si", 0.9958, 0.996, 0.0009], ["Si", 0.1699, 0.3314, 0.0014], ["Si", 0.3307, 0.6645, 0.0005], ["Si", 0.3366, 0.1681, 0.0002], ["Si", 0.4986, 0.5077, 0.9993], ["Si", 0.6676, 0.8344, 0.0], ["Si", 0.4987, 0.0021, 0.0003], ["Si", 0.6653, 0.3355, 0.9995], ["Si", 0.8324, 0.6656, 0.9994], ["Si", 0.832, 0.1641, 0.9999], ["C", 0.1646, 0.6663, 0.0127], ["C", 0.3336, 0.0008, 0.0139], ["C", 0.1672, 0.1624, 0.0136], ["C", 0.3325, 0.5013, 0.0146], ["C", 0.4994, 0.8343, 0.0128], ["C", 0.4996, 0.338, 0.0128], ["C", 0.6671, 0.6684, 0.0137], ["C", 0.8318, 0.9996, 0.0141], ["C", 0.6661, 0.1678, 0.0131], ["C", 0.8344, 0.4988, 0.0122], ["C", 0.9988, 0.8316, 0.014], ["C", 0.9995, 0.3301, 0.0137], ["Si", 0.1657, 0.6661, 0.0543], ["Si", 0.3333, 0.0001, 0.0549], ["Si", 0.1669, 0.1654, 0.0549], ["Si", 0.3333, 0.5004, 0.0551], ["Si", 0.5, 0.8336, 0.0546], ["Si", 0.4998, 0.3346, 0.0544], ["Si", 0.6668, 0.667, 0.0546], ["Si", 0.8331, 0.9998, 0.055], ["Si", 0.6668, 0.167, 0.0546], ["Si", 0.8337, 0.4996, 0.0541], ["Si", 0.9997, 0.8327, 0.0548], ["Si", 0.9995, 0.3327, 0.0546], ["C", 0.1667, 0.5, 0.0685], ["C", 0.3333, 0.8333, 0.0685], ["C", 0.1667, 1.0, 0.0685], ["C", 0.3333, 0.3333, 0.0685], ["C", 0.5, 0.6667, 0.0685], ["C", 0.5, 0.1667, 0.0685], ["C", 0.6667, 0.5, 0.0685], ["C", 0.8333, 0.8333, 0.0685], ["C", 0.6667, 1.0, 0.0685], ["C", 0.8333, 0.3333, 0.0685], ["C", 0.0, 0.6667, 0.0685], ["C", 0.0, 0.1667, 0.0685], ["Si", 0.1667, 0.5, 0.1097], ["Si", 0.3333, 0.8333, 0.1097], ["Si", 0.1667, 1.0, 0.1097], ["Si", 0.3333, 0.3333, 0.1097], ["Si", 0.5, 0.6667, 0.1097], ["Si", 0.5, 0.1667, 0.1097], ["Si", 0.6667, 0.5, 0.1097], ["Si", 0.8333, 0.8333, 0.1097], ["Si", 0.6667, 1.0, 0.1097], ["Si", 0.8333, 0.3333, 0.1097], ["Si", 0.0, 0.6667, 0.1097], ["Si", 0.0, 0.1667, 0.1097], ["C", 0.1667, 0.6667, 0.1235], ["C", 0.3333, 0.0, 0.1235], ["C", 0.1667, 0.1667, 0.1235], ["C", 0.3333, 0.5, 0.1235], ["C", 0.5, 0.8333, 0.1235], ["C", 0.5, 0.3333, 0.1235], ["C", 0.6667, 0.6667, 0.1235], ["C", 0.8333, 0.0, 0.1235], ["C", 0.6667, 0.1667, 0.1235], ["C", 0.8333, 0.5, 0.1235], ["C", 0.0, 0.8333, 0.1235], ["C", 0.0, 0.3333, 0.1235], ["Si", 0.1667, 0.6667, 0.1646], ["Si", 0.3333, 0.0, 0.1646], ["Si", 0.1667, 0.1667, 0.1646], ["Si", 0.3333, 0.5, 0.1646], ["Si", 0.5, 0.8333, 0.1646], ["Si", 0.5, 0.3333, 0.1646], ["Si", 0.6667, 0.6667, 0.1646], ["Si", 0.8333, 0.0, 0.1646], ["Si", 0.6667, 0.1667, 0.1646], ["Si", 0.8333, 0.5, 0.1646], ["Si", 0.0, 0.8333, 0.1646], ["Si", 0.0, 0.3333, 0.1646], ["C", 1.0, 0.5, 0.1782], ["C", 0.1667, 0.8333, 0.1782], ["C", 0.0, 0.0, 0.1782], ["C", 0.1667, 0.3333, 0.1782], ["C", 0.3333, 0.6667, 0.1782], ["C", 0.3333, 0.1667, 0.1782], ["C", 0.5, 0.5, 0.1782], ["C", 0.6667, 0.8333, 0.1782], ["C", 0.5, 1.0, 0.1782], ["C", 0.6667, 0.3333, 0.1782], ["C", 0.8333, 0.6667, 0.1782], ["C", 0.8333, 0.1667, 0.1782], ["Si", 1.0, 0.5, 0.2194], ["Si", 0.1667, 0.8333, 0.2194], ["Si", 0.0, 0.0, 0.2194], ["Si", 0.1667, 0.3333, 0.2194], ["Si", 0.3333, 0.6667, 0.2194], ["Si", 0.3333, 0.1667, 0.2194], ["Si", 0.5, 0.5, 0.2194], ["Si", 0.6667, 0.8333, 0.2194], ["Si", 0.5, 1.0, 0.2194], ["Si", 0.6667, 0.3333, 0.2194], ["Si", 0.8333, 0.6667, 0.2194], ["Si", 0.8333, 0.1667, 0.2194], ["C", 0.1667, 0.6667, 0.2332], ["C", 0.3333, 0.0, 0.2332], ["C", 0.1667, 0.1667, 0.2332], ["C", 0.3333, 0.5, 0.2332], ["C", 0.5, 0.8333, 0.2332], ["C", 0.5, 0.3333, 0.2332], ["C", 0.6667, 0.6667, 0.2332], ["C", 0.8333, 0.0, 0.2332], ["C", 0.6667, 0.1667, 0.2332], ["C", 0.8333, 0.5, 0.2332], ["C", 0.0, 0.8333, 0.2332], ["C", 0.0, 0.3333, 0.2332], ["H", 0.1667, 0.6667, 0.2565], ["H", 0.3333, 0.0, 0.2565], ["H", 0.1667, 0.1667, 0.2565], ["H", 0.3333, 0.5, 0.2565], ["H", 0.5, 0.8333, 0.2565], ["H", 0.5, 0.3333, 0.2565], ["H", 0.6667, 0.6667, 0.2565], ["H", 0.8333, 0.0, 0.2565], ["H", 0.6667, 0.1667, 0.2565], ["H", 0.8333, 0.5, 0.2565], ["H", 0.0, 0.8333, 0.2565], ["H", 0.0, 0.3333, 0.2565], ["O", 0.8376, 0.1887, 0.6338], ["O", 0.1015, 0.7302, 0.6987], ["O", 0.83, 0.8142, 0.6888], ["Sc", 0.1495, 0.1262, 0.7144], ["O", 0.9711, 0.1056, 0.8579], ["O", 0.1211, 0.1749, 0.9158], ["Sc", 0.0437, 0.8278, 0.7682], ["Ge", 0.5137, 0.1885, 0.9431], ["O", 0.3862, 0.8434, 0.6786], ["Sc", 0.3477, 0.0073, 0.6604], ["Sc", 0.3315, 0.4839, 0.6603], ["O", 0.984, 0.983, 0.9651], ["Ge", 0.83, 0.7342, 0.8232], ["Ge", 0.8431, 0.3433, 0.6508], ["O", 0.179, 0.3228, 0.9667], ["O", 0.5563, 0.4838, 0.71], ["O", 0.0034, 0.9514, 0.7384], ["Ge", 0.4583, 0.6363, 0.9378], ["Sc", 0.6677, 0.6136, 0.6694], ["Sc", 0.397, 0.1735, 0.7745], ["O", 0.213, 0.5347, 0.6912], ["O", 0.6286, 0.1652, 0.9168], ["O", 0.1402, 0.6826, 0.9057], ["Ge", 0.0245, 0.5066, 0.8934], ["O", 0.1538, 0.0116, 0.6772], ["Sc", 0.5039, 0.5427, 0.7473], ["O", 0.3324, 0.6666, 0.9643], ["O", 0.8712, 0.3514, 0.6874], ["O", 0.6521, 0.8394, 0.6328], ["O", 0.0914, 0.5099, 0.8572], ["O", 0.4803, 0.8102, 0.9226], ["Sc", 0.1461, 0.0205, 0.9394], ["O", 0.8263, 0.5767, 0.6815], ["Ge", 0.1316, 0.4099, 0.7219], ["O", 0.864, 0.3313, 0.7868], ["O", 0.8301, 0.6905, 0.6333], ["O", 0.2465, 0.3449, 0.8617], ["O", 0.5038, 0.6773, 0.6762], ["O", 0.8757, 0.5331, 0.8851], ["O", 0.7802, 0.2903, 0.8463], ["O", 0.3284, 0.5079, 0.9135], ["O", 0.4866, 0.9662, 0.6325], ["O", 0.6126, 0.647, 0.9139], ["O", 0.0097, 0.4755, 0.963], ["O", 0.5828, 0.2378, 0.8011], ["Sc", 0.5307, 0.2734, 0.7158], ["Sc", 0.5485, 0.89, 0.7548], ["Ge", 0.2313, 0.483, 0.8439], ["O", 0.3392, 0.7692, 0.7368], ["O", 0.7249, 0.3537, 0.7402], ["O", 0.9928, 0.8641, 0.9136], ["Sc", 0.2352, 0.6017, 0.7711], ["O", 0.6878, 0.3384, 0.634], ["Ge", 0.1709, 0.1554, 0.6507], ["O", 0.9404, 0.8596, 0.7986], ["O", 0.4975, 0.014, 0.9632], ["O", 0.1743, 0.8507, 0.9642], ["O", 0.6659, 0.7836, 0.7411], ["O", 0.2237, 0.0872, 0.8677], ["O", 0.4889, 0.1587, 0.6825], ["O", 0.6457, 0.6615, 0.8153], ["Ge", 0.4912, 0.8042, 0.6518], ["Sc", 0.2932, 0.8018, 0.9362], ["O", 0.1794, 0.3206, 0.6311], ["O", 0.6499, 0.3289, 0.9637], ["Sc", 0.8903, 0.5131, 0.7158], ["O", 0.6805, 0.9396, 0.8452], ["O", 0.5191, 0.1063, 0.7498], ["O", 0.3479, 0.1619, 0.9631], ["O", 0.4704, 0.2754, 0.9084], ["Ge", 0.6942, 0.2258, 0.7695], ["O", 0.5016, 0.5, 0.6346], ["Sc", 0.6236, 0.0993, 0.8289], ["O", 0.8285, 0.67, 0.9644], ["Sc", 0.8042, 0.7921, 0.9371], ["O", 0.0651, 0.512, 0.7393], ["O", 0.245, 0.2836, 0.6799], ["O", 0.242, 0.9871, 0.7917], ["Sc", 0.6832, 0.3271, 0.8806], ["O", 0.4542, 0.7159, 0.781], ["O", 0.1601, 0.8362, 0.6341], ["Ge", 0.2405, 0.8543, 0.8157], ["O", 0.9675, 0.3351, 0.9042], ["O", 0.8513, 0.8033, 0.8598], ["O", 0.3293, 0.1925, 0.7358], ["O", 0.7823, 0.9564, 0.9059], ["O", 0.4172, 0.8883, 0.8217], ["Sc", 0.9376, 0.4472, 0.8205], ["O", 0.6711, 0.8428, 0.9637], ["Sc", 0.6602, 0.0007, 0.9348], ["Sc", 0.6065, 0.44, 0.8161], ["O", 0.1361, 0.7092, 0.79], ["O", 0.4859, 0.4026, 0.7792], ["O", 0.8321, 0.5688, 0.8196], ["O", 0.6678, 0.0466, 0.7842], ["O", 0.8287, 0.154, 0.9637], ["Sc", 0.5258, 0.7632, 0.8226], ["O", 0.3142, 0.9895, 0.9151], ["O", 0.5075, 0.1233, 0.8619], ["O", 0.0367, 0.2274, 0.7209], ["O", 0.5752, 0.4183, 0.8587], ["O", 0.3406, 0.6581, 0.6318], ["Sc", 0.0205, 0.3089, 0.9445], ["O", 0.1314, 0.8085, 0.8458], ["O", 0.1722, 0.4725, 0.8082], ["O", 0.2904, 0.4751, 0.7442], ["O", 0.3208, 0.1563, 0.6317], ["O", 0.9932, 0.4934, 0.633], ["O", 0.0127, 0.0212, 0.6324], ["Ge", 0.8135, 0.9498, 0.8693], ["Sc", 0.0168, 0.7614, 0.8821], ["Ge", 0.2544, 0.715, 0.7029], ["O", 0.8687, 0.6748, 0.743], ["Ge", 0.3779, 0.1116, 0.886], ["O", 0.4955, 0.5327, 0.9642], ["Sc", 0.9901, 0.7768, 0.6655], ["Ge", 0.1284, 0.177, 0.8788], ["O", 0.4109, 0.6112, 0.8515], ["Sc", 0.4685, 0.4903, 0.8879], ["Ge", 0.8308, 0.8055, 0.7267]]}, "definitions": "The barrier for holes is the channel's valence edge less the insulator's, and that for electrons is the insulator's conduction edge less the channel's. By our own rule, the glass's valence edge passes over one filled level for every 20 anions, which in oxides usually puts it 0.2 to 0.7 eV under the highest, and with nitrogen can put it further. Its conduction edge passes over up to as many empty levels that are spread over fewer than ten atoms.", "run_times": ["r²SCAN and HSE06 on the channel's crystal (8 atoms): 8 s on 16 vCPUs (Intel Xeon).", "melt, quench and vibrations of the glass with PET-MAD, 6 runs (108 atoms): 960 to 2,098 s each on 4 vCPUs (AMD EPYC, Intel Xeon).", "r²SCAN relaxation of the glass in the DFT code, 6 runs (108 atoms): 182 to 1,294 s each on 16 vCPUs (Intel Xeon).", "levels of the glass in the DFT code, once with HSE06 and twice with dielectric-dependent PBE0, 6 runs (108 atoms): 480 to 925 s each on 16 vCPUs (Intel Xeon).", "melt and quench of the insulator on the channel with PET-MAD, 10 runs (288 atoms): 1,098 to 3,209 s each on 16 vCPUs (AMD EPYC).", "r²SCAN relaxation of the stack in the DFT code, 10 runs (384 atoms): 217 to 687 s each on 16 vCPUs (Intel Xeon)."]}